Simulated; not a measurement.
{"formula": "Ba3Zn3(TeO6)(PO4)2", "space_group": "P321", "property": "refractive index and optical absorption", "method": {"name": "r²SCAN by independent particles, moved to HSE06's gap, without excitons, local fields, phonons or spin–orbit coupling", "program": "dft", "known_error": "In our tests on 54 crystals with direct gaps over 1.2 eV, it missed the refractive index measured below the gap by 3% on average, while Abbe numbers were about a quarter too high, and absorption near the edge was often only half the measured."}, "notes": ["If p, d or f levels of Te form a band edge, spin–orbit coupling mixes them, which can brighten a weak or forbidden transition, though not one that parity forbids.", "The remaining notes are on the crystal's structure and ground state.", "The gap in r²SCAN is typically 20 to 30% too narrow, by our tests."], "structure": {"cell": {"a": 8.485, "c": 5.296}, "sites": [["Ba", "3e", 0.438, 0, 0], ["Zn", "3f", 0.7656, 0, 0.5], ["P", "2d", "1/3", "2/3", 0.5351], ["Te", "1a", 0, 0, 0], ["O", "2d", "1/3", "2/3", 0.2464], ["O", "6g", 0.0983, 0.2164, 0.207], ["O", "6g", 0.188, 0.7072, 0.645]], "relaxed_in": "r²SCAN", "starting_structure": "a measured one from the Crystallography Open Database"}, "values": {"refractive_index_at_long_wavelengths": 1.74, "electronic_permittivity": 3.03, "refractive_index_at_589_nm": 1.76, "refractive_index_at_589_nm_by_polarisation": {"across c": 1.76, "along c": 1.77}, "birefringence_at_long_wavelengths": 0.008, "birefringence_at_589_nm": 0.008, "abbe_number": 56, "onset_of_direct_absorption_at_1_per_μm_eV": 5.67, "onset_above_band_gap_eV": 0.68, "onset_of_direct_absorption_at_10_per_μm_eV": 6.07, "direct_absorption_at_589_nm_per_μm": 0, "efficiency_of_an_ideal_solar_cell_0.5_μm_thick_by_direct_absorption_percent": 0.0}, "ground_state": {"method": "r²SCAN", "program": "dft", "energy_above_hull_meV_per_atom": 0, "magnetic_order": "none"}, "notes_on_the_results": {"notes": ["Every transition is moved up by 1.24 eV, which makes the least direct gap 5.08 eV, as in HSE06. The band gap in HSE06 is 5.00 eV, and without phonons nothing is absorbed between the two.", "The transition across r²SCAN's least direct gap, at Γ, is weak: its Kane energy 2|p|²/m is 0.09 eV, as a mean over polarisations (0.14 across c and 0.00 along c). That is summed over the 2 transitions within about 0.03 eV of the lowest. The first transition at that point whose mean Kane energy is 1 eV or more lies 0.65 eV higher.", "Direct absorption that is under 1 per μm, but can still matter in a thick piece, begins at the least direct gap of 5.08 eV.", "The polarisations' onsets lie close together: their spread, from where one reaches 1 per μm to where all do, is 0.01 eV.", "Up to 12 eV, the mean ε₂, smoothed, has peaks of 1.0 at 6.5 eV and 3.6 at 10.5 eV.", "The onsets share the error of HSE06's gap. In our tests on crystals other than halides to which it gave 4 to 6 eV, HSE06 missed 14 measured band gaps by 0.4 eV on average, nearly always too narrow, and 28 edges of absorption by as much, either way."]}, "run_times": {"this_property": ["HSE06 single point with band energies (23 atoms, 18 k-points, bands at 1 k-point): 66 s on 16 vCPUs (Intel Xeon).", "r²SCAN single point with independent-particle optics, 2 runs (23 atoms, 72 k-points): 39 s (1 k-point for the optics, 56 empty bands) and 8.4 min (86 empty bands) on 4 vCPUs (AMD EPYC).", "Together these used 54 vCPU-minutes."]}}